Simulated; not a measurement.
{"formula": "Yb3CoSn6", "space_group": "Cmcm", "property": "relaxed structure and formation energy", "method": {"name": "r²SCAN", "program": "dft", "known_error": "On alloys and other crystals with few anions or none in our tests, it missed measured formation enthalpies by 0.05 eV per atom and volumes by 1.5% on average. Its competing phases and elements may have used any of our builds. Put on one zero, their energies agreed within 0.13 meV per atom in nine of ten, but about one magnetic run in fifty ended in another state."}, "notes": ["A learned potential took the relaxation's first steps, and DFT finished it. No distortion of lower symmetry was looked for, except any that an order of spins or orbitals brings, so the crystal may be unstable against one.", "The hull is built from a list of measured and predicted phases of these elements, in the same method. Most of those were relaxed by a learned potential and then loosely by DFT, which in a few left the potential's cell as it was.", "In our tests the cohesive energies of 22 transition metals missed by 0.4 eV per atom on average, and a compound carries its elements' errors in proportion.", "The states at the Fermi level are averaged over about 0.1 eV.", "A label such as Yb1 counts that element's sites, in the structure's order.", "The formation energy is relative to fcc Yb, ferromagnetic fcc Co (lower in r²SCAN than its usual form) and grey Sn.", "Our list of phases has no other structure of this formula, so none was compared."], "values": {"formation_energy_eV_per_atom": -0.488, "energy_above_hull_meV_per_atom": 0, "cohesive_energy_eV_per_atom": 3.52, "band_gap_eV": 0.0, "states_at_fermi_level_per_eV_per_atom": 0.55, "unenhanced_sommerfeld_coefficient_mJ_per_K2_per_mol_of_atoms": 1.3, "density_g_per_cm3": 8.84, "volume_Å3_per_atom": 24.24, "magnetic_order": "none", "formation_energy_with_spin_orbit_eV_per_atom": -0.494, "band_gap_with_spin_orbit_eV": 0.0, "states_at_fermi_level_with_spin_orbit_per_eV_per_atom": null, "dimensions_of_bonding": 3, "is_polar": false, "nearest_neighbours_Å": {"Co–Sn": 2.48, "Sn–Sn": 2.96, "Yb–Sn": 3.16}, "neighbours": {"Yb1": "10 Sn at 3.16 to 3.34 Å, 1 Co at 3.17 Å and 2 Yb at 3.73 Å", "Yb2": "10 Sn at 3.18 to 3.57 Å, 2 Co at 3.52 Å and 1 Yb at 3.73 Å", "Co": "5 Sn (2 at 2.48, 1 at 2.51 and 2 at 2.52 Å) and 5 Yb (1 at 3.17 and 4 at 3.52 Å)", "Sn1": "1 Co at 2.51 Å, 2 Sn at 2.96 Å and 6 Yb (4 at 3.18 and 2 at 3.28 Å)", "Sn2": "2 Co at 2.52 Å (133° apart), 4 Yb (2 at 3.16 and 2 at 3.39 Å) and 6 Sn (4 at 3.30 and 2 at 3.43 Å)", "Sn3": "1 Co at 2.48 Å, 7 Sn at 2.97 to 3.63 Å and 4 Yb (1 at 3.18, 1 at 3.34 and 2 at 3.42 Å)", "Sn4": "6 Sn (2 at 2.96 to 3.02 and 4 at 3.43 to 3.63 Å) and 6 Yb (2 at 3.26, 2 at 3.27 and 2 at 3.57 Å)"}, "lowest_mixture_of_other_formulas": [{"formula": "Yb3Sn5", "space_group": "Cmcm", "share_of_atoms": 0.6, "formation_energy_eV_per_atom": -0.589, "structure_is_from": "the Materials Project"}, {"formula": "YbSn3", "space_group": "Pm-3m", "share_of_atoms": 0.3, "formation_energy_eV_per_atom": -0.418, "structure_is_from": "the Materials Project"}, {"formula": "Co", "share_of_atoms": 0.1}], "energy_above_that_mixture_meV_per_atom": -9}, "structure": {"cell": {"a": 4.621, "b": 16.002, "c": 13.116}, "sites": [["Yb", "4c", 0, 0.0963, 0.25], ["Yb", "8f", 0, 0.0994, 0.595], ["Co", "4c", 0, 0.2941, 0.25], ["Sn", "4c", 0, 0.4512, 0.25], ["Sn", "4c", 0, 0.7309, 0.25], ["Sn", "8f", 0, 0.2444, 0.071], ["Sn", "8f", 0, 0.4301, 0.5773]], "relaxed_in": "r²SCAN", "before_relaxation": {"source": "a calculated one from the Materials Project", "space_group": "Cmcm", "cell": {"a": 4.732, "b": 16.012, "c": 13.273}, "sites": [["Yb", "4c", 0, 0.0981, 0.25], ["Yb", "8f", 0, 0.0982, 0.5977], ["Co", "4c", 0, 0.2949, 0.25], ["Sn", "4c", 0, 0.4537, 0.25], ["Sn", "4c", 0, 0.7313, 0.25], ["Sn", "8f", 0, 0.2448, 0.0707], ["Sn", "8f", 0, 0.4267, 0.5769]]}}, "notes_on_the_results": {"notes": ["The values with spin–orbit coupling rest on a further run, with no atom moved. All the others leave it out. The states vary steeply with energy near the Fermi level, so their average can be far from the density at that level itself.", "The relaxed crystal is itself among the listed phases, one from the Materials Project, and the Materials Project or the COD lists a sample in its space group.", "r²SCAN binds trivalent Yb too weakly, by about 0.6 eV for each Yb atom beyond its usual error, and divalent YbCl₂ by 0.4, in our tests against measurement. It also puts Yb's filled 4f levels too high, which narrows the gap of a compound of divalent Yb or closes it. r²SCAN puts the magnetic metals Cr, Fe and Co too low in energy beside many of their compounds, so one that has been made can seem unstable, most of all where that element is among its competing phases. In our tests, the formation energies of CoSb, Co₂P, Zr₂Co, HfCo₂, FeGe, FeSi and Cr₃Si lay about 0.1 to 0.2 eV per atom above measured ones, but those of Pt's alloys with Cr or Fe (CrPt₃, FePt, FePt₃ and Fe₃Pt) lay about as far below. r²SCAN puts grey tin, the reference for Sn, about 0.1 eV per atom too far below white tin, the metal (against the real difference in Mehl et al., arXiv:2010.07168). So a metal's formation energy can be about 0.1 eV too high for each Sn atom, as our fit to measured intermetallics also finds, with a wide scatter. That changes its energy above the hull only where elemental Sn is a competing phase.", "No lower state came from starting with parallel or opposed spins."]}, "run_times": {"relaxation_and_ground_state": ["r²SCAN single point, 2 runs (20 atoms): 29 s (80 k-points, light settings) and 60 s (24 k-points, spin-polarised) on 4 vCPUs (AMD EPYC).", "r²SCAN single point, 9 runs: from 12 s (20 atoms, 96 k-points, light settings) to 1.8 min (40 atoms, 48 k-points, spin-polarised, light settings) on 16 vCPUs (AMD EPYC), summing to 6.3 min.", "r²SCAN relaxation (20 atoms, 96 k-points, 8 steps): 51 s on 16 vCPUs (AMD EPYC).", "r²SCAN single point with band energies (20 atoms, 96 k-points, bands at 118 k-points): 44 s on 16 vCPUs (AMD EPYC).", "r²SCAN single point with density of states (20 atoms, 60 k-points, 480-point k-mesh for the density of states): 30 s on 16 vCPUs (AMD EPYC).", "r²SCAN+SOC single point with density of states (20 atoms, 60 k-points, 480-point k-mesh for the density of states): 2.4 min on 16 vCPUs (AMD EPYC).", "Together these used 3.0 vCPU-hours."]}}